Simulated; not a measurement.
{"formula": "Y6PdZn", "space_group": "I4/mmm", "property": "orbital make-up of the electronic states", "method": {"name": "r²SCAN, with Löwdin's projections of the states", "program": "our DFT code", "known_error": "In our tests on 61 crystals, our DFT code and VASP agreed within 0.05 eV on a centre and 1 point on a share nine times in ten, but another choice of orbitals often changes a share by 10 to 60% of itself, and typically moves a centre by 0.1 eV, or by 0.3 for an early metal's d and 0.7 for a metal's p."}, "notes": ["Our DFT code projects the states on free atoms' orbitals, made orthogonal by Löwdin's method, and our own script averages over energy, so counts and shares are approximate.", "A shell's centre is the mean energy of the middle 80% of its filled states, over all its element's atoms, and its marks are the means around their 10% and 90% points. Its count includes its share of the bonds, so a formally empty shell has one too.", "In our tests against measurement (in arXiv:1505.05245 and arXiv:2007.11150), r²SCAN put the d states of Zn and Cd 1.6 to 3.2 eV too high.", "Energies are from the Fermi level, and states are counted down to −12 eV, or −17 for Y 4d and Zn 3d. A shell may have gaps between its marks, so its centre is a mean and needn't be a level. Weight in a distant band can pull a mark far out, and the centre too.", "Densities of states are of both spins, and are converged to about 5%, except beside narrow peaks and in dips. Those at the Fermi level are averaged over about 0.1 eV, so beside a steep edge they take in its tail.", "The rest of the states lies in shells that aren't named, such as most elements' outer s, or in no orbital, as between the atoms. Most metals' empty p shells aren't projected on, so their neighbours' counts and shares take in part of that weight.", "The d shell of Y is wide enough to take in part of the neighbours' states, so its weight in the filled states and at the Fermi level can be too high.", "The remaining notes are on the crystal's structure and ground state.", "r²SCAN can give a metal moments that are too large, or that the real one lacks, and can choose the wrong order."], "caution": "The crystal's structure or ground state is in some doubt; see the notes after the results.", "values": {"filled_shells": {"Y 4d": {"electrons_per_atom": 2.1, "centre_eV": -1.24, "lower_mark_eV": -3.4, "upper_mark_eV": -0.2}, "Pd 4d": {"electrons_per_atom": 9.3, "centre_eV": -3.35, "lower_mark_eV": -3.6, "upper_mark_eV": -2.6}, "Zn 3d": {"electrons_per_atom": 9.9, "centre_eV": -7.31, "lower_mark_eV": -7.4, "upper_mark_eV": -7.3}}, "states_at_the_fermi_level_per_eV_per_atom": 0.98, "mean_states_per_eV_per_atom_in_ranges_from_the_fermi_level": {"−1.5 to 0 eV": 0.9, "−0.3 to 0 eV": 0.93, "0 to 0.3 eV": 0.9, "0 to 1.5 eV": 1.13}, "shares_at_the_fermi_level_percent": {"Y 4d": 76, "Pd 4d": 4, "the rest": 20}, "states_at_the_fermi_level_per_eV_per_atom_of_its_element": {"Y 4d": 1.0, "Pd 4d": 0.3, "Zn 3d": 0.014}}, "structure": {"cell": {"a": 5.046, "c": 17.623}, "sites": [["Y", "4e", 0, 0, 0.2544], ["Y", "8g", 0, 0.5, 0.0976], ["Pd", "2a", 0, 0, 0], ["Zn", "2b", 0, 0, 0.5]], "relaxed_in": "r²SCAN", "starting_structure": "a calculated one from the Alexandria database"}, "ground_state": {"method": "r²SCAN", "program": "our DFT code", "energy_above_hull_meV_per_atom": 74, "magnetic_order": "antiferromagnetic"}, "notes_on_the_results": {"notes": ["Within 1.5 eV of the Fermi level the density of states, per eV and atom and averaged over about 0.1 eV, is highest (1.44) at +0.85 eV. Within 1.5 eV of the Fermi level it is lowest (0.66) at the lower end of that range.", "The remaining notes are on the crystal's structure and ground state.", "In its magnetic order, a distortion strains the crystal by up to 0.2% and shifts atoms by up to 0.04 Å, which is averaged out in the structure that is given."]}, "run_times": {"this_property": ["Our DFT code, r²SCAN single point with density of states (32 atoms, 108 k-points, 500-point k-mesh for the density of states, spin-polarised): 5.7 min on 16 vCPUs (AMD EPYC)."]}}